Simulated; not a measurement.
{"formula": "La2NiGeN", "space_group": "P2_1/m", "property": "Bader charges", "method": {"name": "r²SCAN, with Bader's analysis of the density", "program": "our DFT code", "known_error": "In our tests on over 100 crystals, our DFT code's and VASP's mean charges of an element differed by 0.01 e in the median, and by about 0.3 e at most, in perchlorates, where our DFT code's match a calculation with all the electrons."}, "notes": ["A Bader charge is not an oxidation state: in a salt it's usually smaller, and in an alloy it also counts how the atoms share the space.", "Our own script averages the atoms' charges, and gives any maximum of the density on a bond between two like atoms of a non-metal or metalloid to those atoms.", "Electrons between the atoms, as in an electride, count as an atom's unless the density has a maximum there."], "values": {"mean_charges_e": {"La": 1.61, "Ni": -0.33, "Ge": -1.22, "N": -1.66}, "mean_basin_volumes_Å3": {"La": 22.2, "Ni": 16.2, "Ge": 29.1, "N": 14.9}}, "structure": {"cell": {"a": 6.584, "b": 3.922, "c": 8.536, "beta": 108.48}, "sites": [["La", "2e", 0.2116, 0.25, 0.3843], ["La", "2e", 0.2198, 0.25, 0.9646], ["Ni", "2e", 0.5375, 0.25, 0.7567], ["Ge", "2e", 0.6822, 0.25, 0.3047], ["N", "2e", 0.8384, 0.25, 0.8353]], "relaxed_in": "r²SCAN", "starting_structure": "a calculated one from the Alexandria database"}, "ground_state": {"method": "r²SCAN", "program": "our DFT code", "energy_above_hull_meV_per_atom": 52, "magnetic_order": "none"}, "run_times": {"this_property": ["Our DFT code, r²SCAN single point with Bader charges (10 atoms, 420 k-points): 20 s on 16 vCPUs (AMD EPYC)."]}}